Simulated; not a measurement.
{"formula": "Zr4O5N2", "space_group": "I4cm", "property": "Bader charges", "method": {"name": "r²SCAN, with Bader's analysis of the density", "program": "our DFT code", "known_error": "In our tests on over 100 crystals, our DFT code's and VASP's mean charges of an element differed by 0.01 e in the median, and by about 0.3 e at most, in perchlorates, where our DFT code's match a calculation with all the electrons."}, "notes": ["Sites are numbered by element in the order of the structure's list, and are given only where an element's atoms differ by 0.05 e or more.", "A Bader charge is not an oxidation state: in a salt it's usually smaller, and in an alloy it also counts how the atoms share the space.", "Our own script averages the atoms' charges, and gives any maximum of the density on a bond between two like atoms of a non-metal or metalloid to those atoms.", "The remaining notes are on the crystal's structure and ground state.", "The gap in r²SCAN is typically 20 to 30% too narrow, by our tests."], "caution": "The crystal's structure or ground state is in some doubt; see the notes after the results.", "values": {"mean_charges_e": {"Zr": 2.59, "O": -1.37, "N": -1.76}, "charges_of_unlike_sites_e": {"Zr1": 2.7, "Zr2": 2.46, "Zr3": 2.58, "Zr4": 2.59, "O1": -1.36, "O2": -1.34, "O3": -1.39, "N1": -1.78, "N2": -1.73}, "mean_basin_volumes_Å3": {"Zr": 10.2, "O": 12.1, "N": 14.9}}, "structure": {"cell": {"a": 10.21, "c": 10.089}, "sites": [["Zr", "4a", 0, 0, 0], ["Zr", "4b", 0.5, 0, 0.0346], ["Zr", "8c", 0.229, 0.729, 0.0233], ["Zr", "16d", 0.0297, 0.2443, 0.2508], ["O", "8c", 0.122, 0.622, 0.1802], ["O", "16d", 0.1036, 0.137, 0.6262], ["O", "16d", 0.1169, 0.1495, 0.8808], ["N", "8c", 0.1105, 0.6105, 0.8914], ["N", "8c", 0.1365, 0.6365, 0.6127]], "relaxed_in": "r²SCAN", "starting_structure": "a calculated one from the Materials Project"}, "ground_state": {"method": "r²SCAN", "program": "our DFT code", "energy_above_hull_meV_per_atom": 1, "magnetic_order": "none"}, "notes_on_the_results": {"notes": ["The remaining notes are on the crystal's structure and ground state.", "Learned potentials relaxed some other structures of this formula and put them higher, and DFT didn't calculate them, so one may still be lower."]}, "run_times": {"this_property": ["Our DFT code, r²SCAN single point with Bader charges (44 atoms, 72 k-points): 27 s on 16 vCPUs (AMD EPYC)."]}}